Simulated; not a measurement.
{"formula": "Ge2VBr6", "space_group": "C2/m", "property": "band gap", "method": {"name": "HSE06, without phonons or spin–orbit coupling", "program": "dft", "known_error": "In our tests on 44 magnetic insulators of 3d metals, HSE06 missed the measured gap, mostly an edge of absorption, by 0.7 eV on average, and was usually too wide."}, "notes": ["Excitations within a partly filled d shell can absorb light far below this gap.", "Coordinates of k are in the reciprocal axes of the conventional cell.", "The remaining notes are on the crystal's structure and ground state.", "r²SCAN+U+rVV10 can choose the wrong magnetic order, or give one to a crystal that really has none."], "caution": "The crystal's structure or ground state is in some doubt; see the notes after the results.", "structure": {"cell": {"a": 16.924, "b": 3.919, "c": 7.811, "beta": 101.68}, "sites": [["Ge", "4i", 0.334, 0, 0.6718], ["V", "2a", 0, 0, 0], ["Br", "4i", 0.1596, 0, 0.0664], ["Br", "4i", 0.1587, 0, 0.5764], ["Br", "4i", 0.499, 0, 0.7663]], "relaxed_in": "r²SCAN+U+rVV10 (U = 1 eV on V)", "starting_structure": "a calculated one from the Alexandria database"}, "values": {"band_gap_eV": 2.63, "gap_type": "direct", "valence_top_at": "zone-boundary point k = (1, 0, −0.5)", "conduction_bottom_at": "zone-boundary point k = (1, 0, −0.5)", "least_direct_gap_eV": 2.63, "sizes_of_the_largest_moments_within_atomic_spheres_μB": {"V": 2.6}}, "ground_state": {"method": "r²SCAN+U+rVV10", "program": "dft", "energy_above_hull_meV_per_atom": 17, "band_gap_eV": 2.03, "magnetic_order": "ferromagnetic", "kind_of_order_is_decided_in_this_method": false}, "notes_on_the_results": {"notes": ["Both edges belong to the majority spin.", "The remaining notes are on the crystal's structure and ground state.", "The magnetic order is undecided, since the lowest states are too close to rank with confidence.", "The gap depends on the order: in r²SCAN+U+rVV10 and on the same k-points, another state, with opposed spins and no net moment, has a gap that is 0.32 eV wider."]}, "run_times": {"this_property": ["HSE06 single point with band energies (9 atoms, 36 k-points, bands at 5 k-points, spin-polarised): 13 s on 16 vCPUs (AMD EPYC)."]}}